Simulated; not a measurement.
{"formula": "CoIn2NpO8", "space_group": "C2/m", "property": "relaxed structure and formation energy", "method": {"name": "r²SCAN+U (U = 2.3 eV on Co and 1 eV on Np)", "program": "dft", "known_error": "On 18 oxides and halides of Np and Pu in our tests, each left out of the fit of its elements' energies, it missed measured formation enthalpies by 0.04 eV per atom on average, but, partly against estimated enthalpies, it put some halides 0.05 to 0.27 too low."}, "notes": ["A learned potential took the relaxation's first steps, and DFT finished it. No distortion of lower symmetry was looked for, except any that an order of spins or orbitals brings, so the crystal may be unstable against one.", "The values with spin–orbit coupling rest on a further run, with no atom moved and the spins started along c. All the others leave it out.", "The hull is built from a list of measured and predicted phases of these elements, in the same method. Most of those were relaxed by a learned potential and then loosely by DFT, which in a few left the potential's cell as it was.", "The energies of the metals with a U, and of O₂, F₂ and Cl₂, each have a shift that is fitted to measured formation enthalpies.", "A label such as O1 counts that element's sites, in the structure's order.", "The formation energy is relative to Co's fitted energy, tetragonal In, Np's fitted energy and O₂'s fitted energy.", "Our list of phases has no other structure of this formula, so none was compared.", "Neptunium has no stable isotope, so this crystal is radioactive.", "Its gap is called direct or indirect in the zone of the magnetic cell, which is twice as large as the crystal's primitive cell and folds its bands.", "The formation energy isn't corrected for spin–orbit coupling.", "In our tests on oxides, the gap in r²SCAN with a U missed measured ones by 0.5 eV on average, and was about as often too wide as too narrow.", "With spin–orbit coupling a gap in r²SCAN+U is usually too narrow, so it needn't be nearer the real one than the gap without.", "r²SCAN+U can choose the wrong magnetic order, or give one to a crystal that really has none."], "caution": "Some of these results are doubtful; see the notes after them.", "structure": {"cell": {"a": 7.079, "b": 6.611, "c": 6.539, "beta": 95.6}, "sites": [["Co", "2a", 0, 0, 0], ["In", "4i", 0.4703, 0, 0.2326], ["Np", "2c", 0, 0, 0.5], ["O", "4g", 0, 0.2846, 0], ["O", "4h", 0, 0.305, 0.5], ["O", "4i", 0.1683, 0, 0.2409], ["O", "4i", 0.1986, 0, 0.711]], "relaxed_in": "r²SCAN+U (U = 2.3 eV on Co and 1 eV on Np)", "before_relaxation": {"source": "a calculated one from the Alexandria database", "space_group": "C2/m", "cell": {"a": 7.154, "b": 6.693, "c": 6.596, "beta": 94.91}, "sites": [["Co", "2a", 0, 0, 0], ["In", "4i", 0.4727, 0, 0.2336], ["Np", "2c", 0, 0, 0.5], ["O", "4g", 0, 0.2834, 0], ["O", "4h", 0, 0.3041, 0.5], ["O", "4i", 0.1668, 0, 0.242], ["O", "4i", 0.1986, 0, 0.7124]]}}, "values": {"formation_energy_eV_per_atom": -1.891, "energy_above_hull_meV_per_atom": 120, "band_gap_eV": 0.89, "gap_is_direct": true, "least_direct_gap_eV": 0.89, "density_g_per_cm3": 7.13, "volume_Å3_per_atom": 12.69, "magnetic_order": "antiferromagnetic", "kind_of_order_is_decided_in_this_method": false, "net_moment_μB_per_formula_unit": 0.0, "band_gap_with_spin_orbit_eV": 0.74, "dimensions_of_bonding": 3, "is_polar": false, "nearest_neighbours_Å": {"Np–O": 1.87, "Co–O": 1.88, "In–O": 2.11}, "neighbours": {"Co": "6 O (4 at 1.88 and 2 at 2.46 Å)", "In": "6 O at 2.11 to 2.34 Å [InO₆ octahedron, uneven bonds, angles 73 to 101°]", "Np": "6 O (2 at 1.87, 2 at 2.02 and 2 at 2.16 Å) [NpO₆ octahedron, uneven bonds, angles 82 to 98°]", "O1": "1 Co at 1.88 Å and 2 In at 2.11 Å", "O2": "1 Np at 2.02 Å and 2 In at 2.17 Å", "O3": "1 Co at 1.88 Å, 1 In at 2.14 Å and 1 Np at 2.16 Å", "O4": "1 Np at 1.87 Å, 1 In at 2.34 Å and 1 Co at 2.46 Å"}, "shortest_distances_of_other_pairs_Å": {"In–In": 3.11, "Co–Np": 3.27, "Co–In": 3.52, "In–Np": 3.74}, "lowest_mixture_of_other_formulas": [{"formula": "In2O3", "space_group": "Ia-3", "share_of_atoms": 0.417, "formation_energy_eV_per_atom": -1.94, "structure_is_from": "the Materials Project"}, {"formula": "NpO3", "space_group": "I4/mcm", "share_of_atoms": 0.333, "formation_energy_eV_per_atom": -2.846, "structure_is_by_analogy": true}, {"formula": "Co3O4", "space_group": "Fd-3m", "share_of_atoms": 0.194, "formation_energy_eV_per_atom": -1.309, "structure_is_from": "the Materials Project"}, {"formula": "O2", "share_of_atoms": 0.056}], "energy_above_that_mixture_meV_per_atom": 120}, "notes_on_the_results": {"notes": ["The lowest orders that were compared lie within 1 meV per magnetic atom of each other, so in this method the crystal would order only below about 10 K, if at all, unless other pairs of spins couple more strongly.", "Through its 6 O, Co shares edges with 2 Np, and corners with 8 In. Through its 6 O, In shares edges with 2 In, and corners with 4 Co and 4 Np. Through its 6 O, Np shares edges with 2 Co, and corners with 8 In.", "The magnetic order is undecided, since the lowest states are too close to rank with confidence.", "The gap depends on the order: in r²SCAN+U and on the same k-points, another state, with a net moment of 2.0 μB per formula unit, has a gap that is 0.12 eV narrower.", "Occupations of the d and f shells' natural orbitals, out of 1 for each spin, with U = 2.3 eV on Co and 1 eV on Np: Co, majority 1.00 × 2, 0.99, 0.98, 0.56 and minority 0.99, 0.98, 0.35, 0.15, 0.09; Np, majority 0.52, 0.38, 0.28, 0.25, 0.22, 0.15, 0.01 and minority 0.52, 0.38, 0.30, 0.25, 0.20, 0.15, 0.01.", "The electrons with a U may settle in several states, and this is the lowest that a search found in this cell."]}, "run_times": {"relaxation_and_ground_state": ["The learned potential PET-OMat, first guess at the structure, which DFT may not use (12 atoms): 8 s on 4 vCPUs (Intel Xeon).", "r²SCAN+U single point, 7 runs: from 29 s (12 atoms, 128 k-points, light settings) to 81 s (24 atoms, 3×3×3 k-mesh, spin-polarised, light settings) on 4 vCPUs (Intel Xeon), summing to 6.8 min.", "r²SCAN+U single point, 8 runs (spin-polarised): from 23 s (12 atoms, 256 k-points) to 75 s (24 atoms, 128 k-points) on 16 vCPUs (Intel Xeon), summing to 5.9 min.", "r²SCAN+U search for the lowest filling of the orbitals, 2 runs (spin-polarised, light settings): 47 s (24 atoms, 8 k-points) and 2.3 min (12 atoms, 18 k-points) on 4 vCPUs.", "r²SCAN+U relaxation (12 atoms, 128 k-points, spin-polarised, 9 steps): 3.6 min on 16 vCPUs (Intel Xeon).", "r²SCAN+U single point with band energies, 3 runs (24 atoms, spin-polarised): from 49 s (40 k-points, bands at 11 k-points) to 3.0 min (128 k-points, bands at 147 k-points) on 16 vCPUs (Intel Xeon), summing to 5.3 min.", "r²SCAN+U+SOC single point with band energies, 2 runs (24 atoms, 40 k-points): 6.3 min (bands at 11 k-points) and 29 min (with a search for the band edges over many further k-points) on 16 vCPUs (Intel Xeon).", "Together these used 14 vCPU-hours."]}}